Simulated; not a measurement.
{"formula": "La6Mg23Sb", "space_group": "Fm-3m", "property": "core-level shift in X-ray photoemission", "of": {"line": "Sb 3d", "reference": "antimony, in space group 166"}, "method": {"name": "r²SCAN without spin–orbit coupling, with a core electron lifted to the Fermi level on one atom in a supercell of 30 atoms, and the valence electrons relaxed (ΔSCF). Our own script subtracts the reference crystal's result", "program": "VASP 6.6.1", "known_error": "In our tests on 43 lines of metals it missed the measured shifts by 0.3 eV on average, and Pd's and Pt's in intermetallics were about 0.6 too high."}, "notes": ["A positive shift is a higher binding energy than the reference's. The initial-state part is from the level's depth in the ground state, and the screening part is positive where the hole is screened less well than in the reference. Satellites, vibrations and surfaces are left out.", "The level's depth is from the crystal's own cell, and the screening part from two runs of the supercell with the same settings, with the hole and without. There the hole's atom is a species of its own, and the others may have softer PAW files.", "The reference was calculated at its measured structure."], "values": {"binding_energy_from_the_fermi_level_eV": 527.08, "binding_energy_shift_eV": -1.12, "initial_state_part_eV": -1.29, "screening_part_eV": 0.17, "counted_from": "the Fermi level", "reference_counted_from": "the Fermi level"}, "structure": {"cell": {"a": 14.712}, "sites": [["La", "24e", 0.2832, 0, 0], ["Mg", "4a", 0, 0, 0], ["Mg", "24d", 0, 0.25, 0.25], ["Mg", "32f", 0.1239, 0.1239, 0.1239], ["Mg", "32f", 0.328, 0.328, 0.328], ["Sb", "4b", 0.5, 0.5, 0.5]], "relaxed_in": "r²SCAN", "starting_structure": "a measured one from the Crystallography Open Database"}, "ground_state": {"method": "r²SCAN", "program": "our DFT code", "energy_above_hull_meV_per_atom": 0, "magnetic_order": "none"}, "run_times": {"this_property": ["VASP, r²SCAN ground state with its core levels, 2 runs: 48 s (2 atoms, 3,584 k-points) and 13 min (30 atoms, 5×5×5 k-mesh) on 16 vCPUs (AMD EPYC).", "VASP, r²SCAN ΔSCF core-level binding energy from a ground state and a core-hole run, 2 runs (3×3×3 k-mesh): 2.2 min (32 atoms) and 3.3 min (30 atoms) on 16 vCPUs (AMD EPYC).", "Together these used 5.1 vCPU-hours.", "Its runs, timed or not, include those on its reference."]}}